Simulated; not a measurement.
{"formula": "ScZrCu10", "space_group": "Pmmm", "property": "Bader charges", "method": {"name": "r²SCAN, with Bader's analysis of the density", "program": "our DFT code", "known_error": "In our tests on over 100 crystals, our DFT code's and VASP's mean charges of an element differed by 0.01 e in the median, and by about 0.3 e at most, in perchlorates, where our DFT code's match a calculation with all the electrons."}, "notes": ["Sites are numbered by element in the order of the structure's list, and are given only where an element's atoms differ by 0.05 e or more.", "A Bader charge is not an oxidation state: in a salt it's usually smaller, and in an alloy it also counts how the atoms share the space.", "Our own script averages the atoms' charges, and gives any maximum of the density on a bond between two like atoms of a non-metal or metalloid to those atoms.", "Electrons between the atoms, as in an electride, count as an atom's unless the density has a maximum there."], "values": {"mean_charges_e": {"Sc": 1.65, "Zr": 1.66, "Cu": -0.33}, "charges_of_unlike_sites_e": {"Cu1": -0.28, "Cu2": -0.29, "Cu3": -0.4, "Cu4": -0.4, "Cu5": -0.28}, "mean_basin_volumes_Å3": {"Sc": 11.7, "Zr": 15.1, "Cu": 13.7}}, "structure": {"cell": {"a": 4.06, "b": 4.82, "c": 8.366}, "sites": [["Sc", "1a", 0, 0, 0], ["Zr", "1g", 0, 0.5, 0.5], ["Cu", "1d", 0.5, 0, 0.5], ["Cu", "1f", 0.5, 0.5, 0], ["Cu", "2q", 0, 0, 0.3321], ["Cu", "2r", 0, 0.5, 0.1655], ["Cu", "4v", 0.5, 0.2518, 0.2521]], "relaxed_in": "r²SCAN", "starting_structure": "a calculated one from the Alexandria database"}, "ground_state": {"method": "r²SCAN", "program": "our DFT code", "energy_above_hull_meV_per_atom": 55, "magnetic_order": "none"}, "run_times": {"this_property": ["Our DFT code, r²SCAN single point with Bader charges (12 atoms, 540 k-points): 2.5 min on 4 vCPUs (Intel Xeon)."]}}